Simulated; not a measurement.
{"formula": "ScMgIn", "space_group": "P3m1", "property": "electric field gradients and quadrupole couplings", "method": {"name": "r²SCAN", "program": "dft", "known_error": "In our tests on 74 crystals, 83 quadrupole couplings of various elements lay typically 10% from the measured ones, and within 25% four times in five, though small ones can be far off."}, "notes": ["The gradients are for atoms at rest. Vzz is the tensor's principal value of largest size. A coupling is the size of eQVzz/h, for the isotope's tabulated quadrupole moment Q (Stone, IAEA, INDC(NDS)-0833, 2021). A site's number counts its element's sites in the structure's order.", "Spin–orbit coupling is left out, which can move the gradients at and beside In. In our tests it moved some heavy elements' by next to nothing, and Bi's in Bi₂Se₃ by over half."], "structure": {"cell": {"a": 4.949, "c": 6.263}, "sites": [["Sc", "1a", 0, 0, 0], ["Sc", "1b", "1/3", "2/3", 0.3207], ["Mg", "1a", 0, 0, 0.5017], ["Mg", "1c", "2/3", "1/3", 0.6854], ["In", "1b", "1/3", "2/3", 0.8084], ["In", "1c", "2/3", "1/3", 0.1988]], "relaxed_in": "r²SCAN", "starting_structure": "a calculated one from the Alexandria database"}, "values": {"sites": {"Sc1": {"Vzz_1e21_V_per_m2": -0.65, "asymmetry": 0.0, "isotope": "45Sc", "quadrupole_coupling_size_MHz": 3.48, "highest_NQR_line_MHz": 0.746}, "Sc2": {"Vzz_1e21_V_per_m2": 0.0}, "Mg1": {"Vzz_1e21_V_per_m2": -0.59, "asymmetry": 0.0, "isotope": "25Mg", "quadrupole_coupling_size_MHz": 2.84, "highest_NQR_line_MHz": 0.852}, "Mg2": {"Vzz_1e21_V_per_m2": 0.58, "asymmetry": 0.0, "isotope": "25Mg", "quadrupole_coupling_size_MHz": 2.78, "highest_NQR_line_MHz": 0.834}, "In1": {"Vzz_1e21_V_per_m2": -2.14, "asymmetry": 0.0, "Vzz_axis": "along c (towards a neighbouring Sc)", "isotope": "115In", "quadrupole_coupling_size_MHz": 40.0, "highest_NQR_line_MHz": 6.66}, "In2": {"Vzz_1e21_V_per_m2": 10.5, "asymmetry": 0.0, "Vzz_axis": "along c (towards a neighbouring Mg)", "isotope": "115In", "quadrupole_coupling_size_MHz": 195, "highest_NQR_line_MHz": 32.6}}}, "ground_state": {"method": "r²SCAN", "program": "dft", "energy_above_hull_meV_per_atom": 42, "magnetic_order": "none"}, "notes_on_the_results": {"notes": ["By Löwdin's projections, In1's p orbital along the axis of Vzz holds 1.04 electrons, and the two across it 1.10 each on average; In2's p orbital along the axis of Vzz holds 0.98 electrons, and the two across it 1.05 each on average. These counts move charge from anions to cations, so they compare only between sites with like neighbours, and to about 0.03 electron. In our tests an imbalance of under 0.2 electron followed the gradient poorly.", "At Sc2, Vzz is under 0.005 in size, and is counted as zero.", "At Sc1, Mg1 and Mg2, a coarser mesh of k-points may change the gradient by up to a quarter, or by 0.04 × 10²¹ V/m² where it is small.", "The remaining notes are on the crystal's structure and ground state.", "Another structure of this formula, one from Alexandria in space group P6_3/mmc, lies 38 meV per atom below the crystal."]}, "run_times": {"this_property": ["r²SCAN single point with electric field gradients (6 atoms, 3,757 k-points): 18 s on 16 vCPUs (Intel Xeon).", "r²SCAN single point with electric field gradients (6 atoms, 1,690 k-points): 51 s on 4 vCPUs (Intel Xeon).", "r²SCAN single point (6 atoms, 800 k-points): 35 s on 4 vCPUs (Intel Xeon).", "Together these used 11 vCPU-minutes."]}}